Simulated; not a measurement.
{"formula": "Ba6AgN2", "space_group": "C2/m", "property": "plasma frequency and Fermi velocity", "method": {"name": "r²SCAN+rVV10", "program": "The DFT code and BoltzTraP2 26.3.1", "known_error": "In our tests on 28 metals, its plasma frequencies missed the measured ones by 13% in the median and were mostly too high, most of all in the magnets Fe and FeSn, at 1.7 and 2.6 times the measured."}, "notes": ["BoltzTraP2 interpolated the bands from 431 irreducible k-points. The sums over the Fermi surface are at 300 K, without spin–orbit coupling. The plasma frequency is Drude's, unscreened. All electrons are taken to have one mean free path λ, which isn't calculated. Correlations that make electrons heavier are left out.", "These are the figures of the magnetic order that is given, and can change much with that order."], "caution": "The crystal's structure or ground state is in some doubt; see the notes after the results.", "values": {"plasma_frequency_eV": 1.47, "rms_fermi_velocity_1e5_m_per_s": 2.95, "resistivity_times_mean_free_path_1e-16_ohm_m2": 71.1, "lowest_plasma_frequency_eV": 0.96, "highest_plasma_frequency_eV": 1.84, "resistivity_times_mean_free_path_along_best_axis_1e-16_ohm_m2": 46.3, "resistivity_times_mean_free_path_along_worst_axis_1e-16_ohm_m2": 133, "spin_polarisation_of_current_percent": -11}, "structure": {"cell": {"a": 14.727, "b": 5.312, "c": 10.129, "beta": 108.83}, "sites": [["Ba", "4i", 0.0701, 0, 0.7144], ["Ba", "4i", 0.3004, 0, 0.437], ["Ba", "4i", 0.3515, 0, 0.8735], ["Ag", "2a", 0, 0, 0], ["N", "4i", 0.2196, 0, 0.6451]], "relaxed_in": "r²SCAN+rVV10", "starting_structure": "a calculated one from the Alexandria database"}, "ground_state": {"method": "r²SCAN+rVV10", "program": "dft", "energy_above_hull_meV_per_atom": 75, "magnetic_order": "ferromagnetic", "kind_of_order_is_decided_in_this_method": false}, "notes_on_the_results": {"notes": ["The plasma frequency is 1.84 eV along b, 1.47 at 9° from the normal to the bc plane and 0.96 at 9° from c, with a root mean square of 1.47.", "The resistivity times λ is 46.3 × 10⁻¹⁶ Ω m² along b, 76.7 at 6° from a and 133 at 6° from the normal to the ab plane, with a harmonic mean of 71.1.", "The mean plasma frequency is 0.98 eV for the majority spin and 1.10 eV for the minority spin, which add in squares. In these sums the two spins have 0.13 and 0.27 states per eV and atom, with root-mean-square velocities of 3.48 and 2.66 × 10⁵ m/s. With one relaxation time, the current's spin polarisation is 11%, in favour of the minority spin.", "The remaining notes are on the crystal's structure and ground state.", "The magnetic order is undecided, since no order with opposed spins was tried. DFT often gives a metal weak moments that the real one lacks, so this one's may not be real."]}, "run_times": {"this_property": ["r²SCAN+rVV10 single point with band energies, 5 runs (9 atoms, 240 k-points, spin-polarised): from 47 s (bands at 320 k-points) to 1.9 min (bands at 69 k-points) on 16 vCPUs, summing to 6.8 min.", "BoltzTraP2, band interpolation and Boltzmann transport, 3 runs (9 atoms, 9 bands): from 2 s (69 irreducible k-points) to 3 s (431 irreducible k-points) on 4 vCPUs (AMD EPYC), summing to 8 s.", "Together these used 1.8 vCPU-hours."]}}